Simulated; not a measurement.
{"material": "amorphous Sc₀.₅Zr₀.₅O₁.₅N₀.₁₇ on GaN", "family": "amorphous insulators on GaN and silicon carbide", "design": {"channel": "GaN", "host": "Sc", "guest": "Zr", "share": 0.5, "nitrogen": 0.1}, "what": "one periodic stack of amorphous Sc₀.₅Zr₀.₅O₁.₅N₀.₁₇ and GaN(0001), with two interfaces", "formula": "Ga120Sc20Zr20H18N128O67", "method": "Quenched from the melt with the learned potential PET-MAD, and partly relaxed in r²SCAN with the channel's inner planes held. The barriers use this stack's line-up, HSE06 edges for the channel, and dielectric-dependent PBE0 edges for the vibrating glass. The channel is two mirrored halves, whose backs are capped with hydrogen and face each other across a gap.", "check_against_measurements": {"summary": "Barriers for holes were compared with 18 photoemission values from three groups, mostly of simple oxides on GaN. A change of insulator within one group's values was 0.63 eV off, against 1.03 eV for predicting no change, but among the metal oxides alone it was hardly better than predicting no change. Barriers for electrons failed the same check (1.6 eV off, no better than no change), and oxynitrides, the interface's own dipole and the other properties are unchecked.", "properties": {"barrier for holes": {"bar": "missed, with an error in a change of 0.63 eV, where 0.5 was allowed and predicting no change gives 1.03", "least_change_taken_as_resolved": "0.65 eV"}}, "failed": {"barrier for electrons": "an error in a change of 1.63 eV, against a bar of 0.50 and 1.60 for predicting no change"}}, "known_limit": "Against 12 measured cases on GaN and SiC, ten of this method's conduction edges were within about 0.8 eV, as often high as low. MgO's was about 3 eV too low, and that of an oxide of Al and Ti 1.5 eV too high. So a change in the barrier for electrons between insulators was no better than predicting none.", "caveats": ["By our own rule, a cell is partly crystallised if its cations' strongest Bragg peak is over half a perfect crystal's. Glassy ones have 0.15 to 0.4 of it, and some lie between.", "The hybrid's gaps of these glasses can miss those of real films by about 2 eV either way. Silica's is 9.9 eV against a measured 8.9 (Afanas'ev and Stesmans, 2000), and MgO's barriers on GaN are 2.3 eV for holes and 0.1 for electrons, against a measured 1.2 and 2.8 (Supardan and colleagues, 2019)."], "against_photoemission": "This very pair wasn't compared. In the check's ZrO₂ on GaN, the insulator's conduction edge over the channel's valence edge is 0.32 eV below one group's measured value, and the barrier for holes is 0.75 eV above one group's measured value. Nitrogen moves the valence edge, and this design may miss by another amount.", "quench_ps": 13.8, "partly_crystallised": false, "strongest_bragg_peak_of_the_cations": 0.285, "barriers_ev": {"electrons": 1.16, "holes": 0.492}, "r2scan_gap_at_one_k_point_ev": 2.132, "largest_force_left_ev_angstrom": 0.074, "structure_from_learned_potential": {"lattice_angstrom": [[9.567, 5.524, 0.0], [-9.567, 5.524, 0.0], [0.0, 0.0, 46.747]], "sites_fractional": [["Ga", 0.0015, 0.5004, 0.6017], ["Ga", 0.1673, 0.8337, 0.5994], ["Ga", 0.9962, 0.0014, 0.6006], ["Ga", 0.1668, 0.3358, 0.5991], ["Ga", 0.3309, 0.6659, 0.5991], ["Ga", 0.333, 0.1641, 0.5989], ["Ga", 0.5019, 0.498, 0.5975], ["Ga", 0.662, 0.8307, 0.6017], ["Ga", 0.5002, 0.9973, 0.5989], ["Ga", 0.6641, 0.3299, 0.6], ["Ga", 0.8305, 0.6654, 0.5995], ["Ga", 0.8307, 0.1667, 0.6028], ["N", 0.1634, 0.6655, 0.5861], ["N", 0.3336, 0.9987, 0.5858], ["N", 0.1646, 0.1656, 0.5872], ["N", 0.3347, 0.5007, 0.5857], ["N", 0.4992, 0.8306, 0.5861], ["N", 0.4996, 0.3297, 0.5851], ["N", 0.6665, 0.6689, 0.5861], ["N", 0.8288, 0.9992, 0.588], ["N", 0.6674, 0.1648, 0.5863], ["N", 0.8329, 0.4988, 0.5876], ["N", 0.998, 0.8351, 0.5867], ["N", 0.997, 0.3312, 0.5873], ["Ga", 0.1658, 0.6662, 0.5446], ["Ga", 0.3334, 0.9997, 0.5443], ["Ga", 0.1662, 0.1663, 0.5448], ["Ga", 0.3335, 0.5003, 0.5441], ["Ga", 0.5003, 0.8329, 0.5445], ["Ga", 0.5004, 0.3326, 0.5439], ["Ga", 0.6671, 0.6679, 0.5444], ["Ga", 0.8323, 0.0001, 0.5454], ["Ga", 0.6674, 0.1665, 0.5448], ["Ga", 0.8336, 0.4997, 0.5451], ["Ga", 0.9998, 0.8339, 0.5448], ["Ga", 0.9988, 0.3327, 0.5452], ["N", 0.0, 0.5, 0.531], ["N", 0.1667, 0.8333, 0.531], ["N", 0.0, 0.0, 0.531], ["N", 0.1667, 0.3333, 0.531], ["N", 0.3333, 0.6667, 0.531], ["N", 0.3333, 0.1667, 0.531], ["N", 0.5, 0.5, 0.531], ["N", 0.6667, 0.8333, 0.531], ["N", 0.5, 0.0, 0.531], ["N", 0.6667, 0.3333, 0.531], ["N", 0.8333, 0.6667, 0.531], ["N", 0.8333, 0.1667, 0.531], ["Ga", 0.0, 0.5, 0.4891], ["Ga", 0.1667, 0.8333, 0.4891], ["Ga", 0.0, 0.0, 0.4891], ["Ga", 0.1667, 0.3333, 0.4891], ["Ga", 0.3333, 0.6667, 0.4891], ["Ga", 0.3333, 0.1667, 0.4891], ["Ga", 0.5, 0.5, 0.4891], ["Ga", 0.6667, 0.8333, 0.4891], ["Ga", 0.5, 0.0, 0.4891], ["Ga", 0.6667, 0.3333, 0.4891], ["Ga", 0.8333, 0.6667, 0.4891], ["Ga", 0.8333, 0.1667, 0.4891], ["N", 0.1667, 0.6667, 0.4754], ["N", 0.3333, 1.0, 0.4754], ["N", 0.1667, 0.1667, 0.4754], ["N", 0.3333, 0.5, 0.4754], ["N", 0.5, 0.8333, 0.4754], ["N", 0.5, 0.3333, 0.4754], ["N", 0.6667, 0.6667, 0.4754], ["N", 0.8333, 1.0, 0.4754], ["N", 0.6667, 0.1667, 0.4754], ["N", 0.8333, 0.5, 0.4754], ["N", 0.0, 0.8333, 0.4754], ["N", 1.0, 0.3333, 0.4754], ["Ga", 0.1667, 0.6667, 0.4335], ["Ga", 0.3333, 1.0, 0.4335], ["Ga", 0.1667, 0.1667, 0.4335], ["Ga", 0.3333, 0.5, 0.4335], ["Ga", 0.5, 0.8333, 0.4335], ["Ga", 0.5, 0.3333, 0.4335], ["Ga", 0.6667, 0.6667, 0.4335], ["Ga", 0.8333, 1.0, 0.4335], ["Ga", 0.6667, 0.1667, 0.4335], ["Ga", 0.8333, 0.5, 0.4335], ["Ga", 0.0, 0.8333, 0.4335], ["Ga", 1.0, 0.3333, 0.4335], ["N", 0.0, 0.5, 0.4198], ["N", 0.1667, 0.8333, 0.4198], ["N", 0.0, 0.0, 0.4198], ["N", 0.1667, 0.3333, 0.4198], ["N", 0.3333, 0.6667, 0.4198], ["N", 0.3333, 0.1667, 0.4198], ["N", 0.5, 0.5, 0.4198], ["N", 0.6667, 0.8333, 0.4198], ["N", 0.5, 0.0, 0.4198], ["N", 0.6667, 0.3333, 0.4198], ["N", 0.8333, 0.6667, 0.4198], ["N", 0.8333, 0.1667, 0.4198], ["Ga", 0.0, 0.5, 0.378], ["Ga", 0.1667, 0.8333, 0.378], ["Ga", 0.0, 0.0, 0.378], ["Ga", 0.1667, 0.3333, 0.378], ["Ga", 0.3333, 0.6667, 0.378], ["Ga", 0.3333, 0.1667, 0.378], ["Ga", 0.5, 0.5, 0.378], ["Ga", 0.6667, 0.8333, 0.378], ["Ga", 0.5, 0.0, 0.378], ["Ga", 0.6667, 0.3333, 0.378], ["Ga", 0.8333, 0.6667, 0.378], ["Ga", 0.8333, 0.1667, 0.378], ["N", 0.1667, 0.6667, 0.3643], ["N", 0.3333, 1.0, 0.3643], ["N", 0.1667, 0.1667, 0.3643], ["N", 0.3333, 0.5, 0.3643], ["N", 0.5, 0.8333, 0.3643], ["N", 0.5, 0.3333, 0.3643], ["N", 0.6667, 0.6667, 0.3643], ["N", 0.8333, 1.0, 0.3643], ["N", 0.6667, 0.1667, 0.3643], ["N", 0.8333, 0.5, 0.3643], ["N", 0.0, 0.8333, 0.3643], ["N", 1.0, 0.3333, 0.3643], ["H", 0.3333, 1.0, 0.3425], ["H", 0.1667, 0.1667, 0.3425], ["H", 0.3333, 0.5, 0.3425], ["H", 0.5, 0.8333, 0.3425], ["H", 0.6667, 0.6667, 0.3425], ["H", 0.6667, 0.1667, 0.3425], ["H", 0.8333, 0.5, 0.3425], ["H", 0.0, 0.8333, 0.3425], ["H", 1.0, 0.3333, 0.3425], ["Ga", 0.0013, 0.501, 0.9999], ["Ga", 0.1657, 0.8367, 0.9997], ["Ga", 0.0006, 0.0016, 0.0003], ["Ga", 0.1687, 0.3363, 0.0012], ["Ga", 0.3351, 0.6714, 0.0027], ["Ga", 0.3316, 0.1687, 0.0002], ["Ga", 0.5008, 0.5021, 0.0012], ["Ga", 0.6772, 0.8366, 0.0012], ["Ga", 0.5025, 0.0084, 0.9971], ["Ga", 0.6655, 0.3337, 0.0002], ["Ga", 0.8361, 0.6656, 0.0001], ["Ga", 0.8347, 0.1695, 0.9985], ["N", 0.1675, 0.6692, 0.0141], ["N", 0.335, 0.0026, 0.0131], ["N", 0.166, 0.1681, 0.0138], ["N", 0.3356, 0.504, 0.0142], ["N", 0.5069, 0.8399, 0.0121], ["N", 0.4983, 0.3346, 0.0141], ["N", 0.6694, 0.6671, 0.0139], ["N", 0.837, 0.005, 0.0139], ["N", 0.6682, 0.169, 0.0132], ["N", 0.834, 0.4995, 0.0133], ["N", 0.9979, 0.834, 0.0139], ["N", 0.0017, 0.3354, 0.0139], ["Ga", 0.1661, 0.6669, 0.0557], ["Ga", 0.334, 0.0002, 0.055], ["Ga", 0.1666, 0.1666, 0.0557], ["Ga", 0.3336, 0.5002, 0.0561], ["Ga", 0.5017, 0.8355, 0.0551], ["Ga", 0.4998, 0.3331, 0.0557], ["Ga", 0.6673, 0.6668, 0.0558], ["Ga", 0.8345, 0.0016, 0.0556], ["Ga", 0.667, 0.1667, 0.055], ["Ga", 0.8335, 0.4998, 0.0554], ["Ga", 0.9998, 0.8334, 0.0556], ["Ga", 0.9998, 0.3334, 0.0554], ["N", 0.0, 0.5, 0.0692], ["N", 0.1667, 0.8333, 0.0692], ["N", 0.0, 0.0, 0.0692], ["N", 0.1667, 0.3333, 0.0692], ["N", 0.3333, 0.6667, 0.0692], ["N", 0.3333, 0.1667, 0.0692], ["N", 0.5, 0.5, 0.0692], ["N", 0.6667, 0.8333, 0.0692], ["N", 0.5, 0.0, 0.0692], ["N", 0.6667, 0.3333, 0.0692], ["N", 0.8333, 0.6667, 0.0692], ["N", 0.8333, 0.1667, 0.0692], ["Ga", 0.0, 0.5, 0.1111], ["Ga", 0.1667, 0.8333, 0.1111], ["Ga", 0.0, 0.0, 0.1111], ["Ga", 0.1667, 0.3333, 0.1111], ["Ga", 0.3333, 0.6667, 0.1111], ["Ga", 0.3333, 0.1667, 0.1111], ["Ga", 0.5, 0.5, 0.1111], ["Ga", 0.6667, 0.8333, 0.1111], ["Ga", 0.5, 0.0, 0.1111], ["Ga", 0.6667, 0.3333, 0.1111], ["Ga", 0.8333, 0.6667, 0.1111], ["Ga", 0.8333, 0.1667, 0.1111], ["N", 0.1667, 0.6667, 0.1248], ["N", 0.3333, 1.0, 0.1248], ["N", 0.1667, 0.1667, 0.1248], ["N", 0.3333, 0.5, 0.1248], ["N", 0.5, 0.8333, 0.1248], ["N", 0.5, 0.3333, 0.1248], ["N", 0.6667, 0.6667, 0.1248], ["N", 0.8333, 1.0, 0.1248], ["N", 0.6667, 0.1667, 0.1248], ["N", 0.8333, 0.5, 0.1248], ["N", 0.0, 0.8333, 0.1248], ["N", 1.0, 0.3333, 0.1248], ["Ga", 0.1667, 0.6667, 0.1667], ["Ga", 0.3333, 1.0, 0.1667], ["Ga", 0.1667, 0.1667, 0.1667], ["Ga", 0.3333, 0.5, 0.1667], ["Ga", 0.5, 0.8333, 0.1667], ["Ga", 0.5, 0.3333, 0.1667], ["Ga", 0.6667, 0.6667, 0.1667], ["Ga", 0.8333, 1.0, 0.1667], ["Ga", 0.6667, 0.1667, 0.1667], ["Ga", 0.8333, 0.5, 0.1667], ["Ga", 0.0, 0.8333, 0.1667], ["Ga", 1.0, 0.3333, 0.1667], ["N", 0.0, 0.5, 0.1804], ["N", 0.1667, 0.8333, 0.1804], ["N", 0.0, 0.0, 0.1804], ["N", 0.1667, 0.3333, 0.1804], ["N", 0.3333, 0.6667, 0.1804], ["N", 0.3333, 0.1667, 0.1804], ["N", 0.5, 0.5, 0.1804], ["N", 0.6667, 0.8333, 0.1804], ["N", 0.5, 0.0, 0.1804], ["N", 0.6667, 0.3333, 0.1804], ["N", 0.8333, 0.6667, 0.1804], ["N", 0.8333, 0.1667, 0.1804], ["Ga", 0.0, 0.5, 0.2222], ["Ga", 0.1667, 0.8333, 0.2222], ["Ga", 0.0, 0.0, 0.2222], ["Ga", 0.1667, 0.3333, 0.2222], ["Ga", 0.3333, 0.6667, 0.2222], ["Ga", 0.3333, 0.1667, 0.2222], ["Ga", 0.5, 0.5, 0.2222], ["Ga", 0.6667, 0.8333, 0.2222], ["Ga", 0.5, 0.0, 0.2222], ["Ga", 0.6667, 0.3333, 0.2222], ["Ga", 0.8333, 0.6667, 0.2222], ["Ga", 0.8333, 0.1667, 0.2222], ["N", 0.1667, 0.6667, 0.2359], ["N", 0.3333, 1.0, 0.2359], ["N", 0.1667, 0.1667, 0.2359], ["N", 0.3333, 0.5, 0.2359], ["N", 0.5, 0.8333, 0.2359], ["N", 0.5, 0.3333, 0.2359], ["N", 0.6667, 0.6667, 0.2359], ["N", 0.8333, 1.0, 0.2359], ["N", 0.6667, 0.1667, 0.2359], ["N", 0.8333, 0.5, 0.2359], ["N", 0.0, 0.8333, 0.2359], ["N", 1.0, 0.3333, 0.2359], ["H", 0.3333, 1.0, 0.2577], ["H", 0.1667, 0.1667, 0.2577], ["H", 0.3333, 0.5, 0.2577], ["H", 0.5, 0.8333, 0.2577], ["H", 0.6667, 0.6667, 0.2577], ["H", 0.6667, 0.1667, 0.2577], ["H", 0.8333, 0.5, 0.2577], ["H", 0.0, 0.8333, 0.2577], ["H", 1.0, 0.3333, 0.2577], ["Sc", 0.4513, 0.8213, 0.6663], ["Zr", 0.2665, 0.6279, 0.7651], ["Zr", 0.4156, 0.2698, 0.8726], ["O", 0.3121, 0.2755, 0.8007], ["Sc", 0.8579, 0.8178, 0.9367], ["O", 0.6471, 0.8241, 0.6428], ["Zr", 0.8269, 0.0979, 0.7883], ["Sc", 0.3182, 0.7179, 0.8826], ["Sc", 0.6338, 0.6456, 0.6648], ["O", 0.9218, 0.1109, 0.7026], ["O", 0.0001, 0.9913, 0.9601], ["O", 0.9008, 0.2661, 0.7568], ["O", 0.9751, 0.9952, 0.6421], ["O", 0.4119, 0.9734, 0.69], ["O", 0.4773, 0.6768, 0.7441], ["N", 0.3092, 0.1109, 0.9037], ["Zr", 0.1886, 0.5128, 0.6667], ["O", 0.8178, 0.8178, 0.688], ["O", 0.6292, 0.9106, 0.6967], ["O", 0.5657, 0.3337, 0.9083], ["O", 0.3186, 0.1682, 0.9602], ["O", 0.8271, 0.6802, 0.6393], ["O", 0.3484, 0.1769, 0.6387], ["O", 0.1541, 0.8477, 0.6382], ["Zr", 0.855, 0.665, 0.7161], ["O", 0.5784, 0.4869, 0.8557], ["Sc", 0.5405, 0.6071, 0.882], ["O", 0.2168, 0.4458, 0.7428], ["Zr", 0.189, 0.9244, 0.8815], ["O", 0.4605, 0.9108, 0.8529], ["O", 0.0183, 0.5034, 0.9603], ["O", 0.5242, 0.4844, 0.6362], ["O", 0.078, 0.2216, 0.9113], ["Zr", 0.4943, 0.1447, 0.6627], ["Sc", 0.8319, 0.3651, 0.6663], ["O", 0.6184, 0.3731, 0.7954], ["Sc", 0.578, 0.0456, 0.7245], ["O", 0.0946, 0.8498, 0.8013], ["Zr", 0.8174, 0.0051, 0.6684], ["O", 0.3471, 0.6861, 0.9613], ["O", 0.4922, 0.7466, 0.9086], ["Sc", 0.9619, 0.6891, 0.7783], ["N", 0.897, 0.5317, 0.81], ["Sc", 0.2381, 0.8203, 0.7144], ["O", 0.3163, 0.6721, 0.6382], ["O", 0.2522, 0.0618, 0.7674], ["O", 0.7881, 0.4989, 0.6885], ["Sc", 0.622, 0.3641, 0.7158], ["O", 0.4997, 0.5127, 0.9608], ["O", 0.8359, 0.7803, 0.7492], ["Sc", 0.6967, 0.4364, 0.8325], ["Sc", 0.0137, 0.3342, 0.9408], ["Sc", 0.2866, 0.9032, 0.779], ["N", 0.0142, 0.1322, 0.8039], ["Sc", 0.1677, 0.6832, 0.9409], ["O", 0.6345, 0.3355, 0.9613], ["Zr", 0.0322, 0.2966, 0.722], ["O", 0.3694, 0.7832, 0.7949], ["O", 0.8288, 0.1595, 0.6434], ["N", 0.4247, 0.5623, 0.6781], ["N", 0.1912, 0.5321, 0.911], ["O", 0.7082, 0.9755, 0.7532], ["Sc", 0.1558, 0.0523, 0.8069], ["O", 0.0041, 0.4097, 0.6939], ["Zr", 0.4007, 0.4927, 0.7205], ["Zr", 0.9952, 0.8331, 0.6581], ["O", 0.5753, 0.2437, 0.8523], ["Zr", 0.5737, 0.0876, 0.8293], ["O", 0.1846, 0.3513, 0.9612], ["Zr", 0.682, 0.81, 0.7307], ["O", 0.6615, 0.2138, 0.6928], ["O", 0.3991, 0.9174, 0.743], ["O", 0.0647, 0.3859, 0.85], ["Zr", 0.1706, 0.3276, 0.8173], ["O", 0.8209, 0.5212, 0.747], ["N", 0.5102, 0.0139, 0.956], ["O", 0.7616, 0.2221, 0.8076], ["O", 0.2132, 0.3395, 0.695], ["O", 0.7083, 0.6655, 0.9099], ["N", 0.1809, 0.505, 0.8002], ["O", 0.2492, 0.0541, 0.8477], ["O", 0.4125, 0.6361, 0.8551], ["Zr", 0.6394, 0.4925, 0.9369], ["O", 0.196, 0.363, 0.6383], ["Zr", 0.0736, 0.5539, 0.8297], ["O", 0.6349, 0.5965, 0.7114], ["Sc", 0.7831, 0.3609, 0.7748], ["O", 0.2707, 0.6868, 0.693], ["O", 0.0493, 0.793, 0.6978], ["Zr", 0.1527, 0.108, 0.9309], ["O", 0.6631, 0.2991, 0.639], ["O", 0.6052, 0.2258, 0.7479], ["O", 0.6982, 0.8432, 0.9602], ["O", 0.6686, 0.96, 0.8161], ["O", 0.4585, 0.3652, 0.7407], ["Sc", 0.4723, 0.1634, 0.9371], ["Sc", 0.3351, 0.5145, 0.9377], ["O", 0.0314, 0.9164, 0.9069], ["Zr", 0.3521, 0.3507, 0.6605], ["O", 0.4955, 0.9871, 0.6384], ["Sc", 0.1791, 0.3789, 0.8836], ["O", 0.2652, 0.3092, 0.8549], ["O", 0.4622, 0.2906, 0.6871], ["O", 0.0108, 0.4877, 0.6413], ["O", 0.1623, 0.7177, 0.8568], ["O", 0.4506, 0.0768, 0.7992], ["N", 0.1374, 0.7077, 0.7551], ["O", 0.8161, 0.6496, 0.9597], ["Sc", 0.487, 0.7872, 0.8259], ["O", 0.1437, 0.8192, 0.9615], ["Zr", 0.4363, 0.2412, 0.774], ["Zr", 0.5331, 0.8529, 0.945], ["O", 0.3935, 0.4388, 0.9029], ["O", 0.8585, 0.1877, 0.96], ["O", 0.2667, 0.8306, 0.9079]]}, "structure_after_r2scan": {"lattice_angstrom": [[9.567, 5.524, 0.0], [-9.567, 5.524, 0.0], [0.0, 0.0, 46.747]], "sites_fractional": [["Ga", 0.0002, 0.4993, 0.6013], ["Ga", 0.1654, 0.8319, 0.5995], ["Ga", 0.9946, 0.9991, 0.6007], ["Ga", 0.1653, 0.334, 0.6005], ["Ga", 0.331, 0.6658, 0.5986], ["Ga", 0.3323, 0.1626, 0.5999], ["Ga", 0.499, 0.4944, 0.5987], ["Ga", 0.6598, 0.8278, 0.6018], ["Ga", 0.4989, 0.9964, 0.5993], ["Ga", 0.6642, 0.3286, 0.6004], ["Ga", 0.8279, 0.6629, 0.5996], ["Ga", 0.8296, 0.1644, 0.6028], ["N", 0.163, 0.6646, 0.586], ["N", 0.3323, 0.9975, 0.5861], ["N", 0.164, 0.1647, 0.5877], ["N", 0.3325, 0.4984, 0.5862], ["N", 0.4989, 0.8308, 0.586], ["N", 0.4989, 0.3278, 0.5856], ["N", 0.6632, 0.6654, 0.5864], ["N", 0.8273, 0.9968, 0.5879], ["N", 0.6664, 0.1633, 0.5864], ["N", 0.8318, 0.4974, 0.5874], ["N", 0.996, 0.833, 0.5866], ["N", 0.9967, 0.3297, 0.5875], ["Ga", 0.1657, 0.6662, 0.5445], ["Ga", 0.3334, 0.9998, 0.5446], ["Ga", 0.1663, 0.1664, 0.5452], ["Ga", 0.3332, 0.4997, 0.5445], ["Ga", 0.5005, 0.8333, 0.5445], ["Ga", 0.5003, 0.3324, 0.5444], ["Ga", 0.6664, 0.6673, 0.5447], ["Ga", 0.8321, 0.9998, 0.5455], ["Ga", 0.6672, 0.1663, 0.545], ["Ga", 0.8333, 0.4995, 0.5452], ["Ga", 0.9994, 0.8336, 0.5449], ["Ga", 0.9991, 0.3325, 0.5454], ["N", 0.0, 0.5, 0.531], ["N", 0.1667, 0.8333, 0.531], ["N", 0.0, 0.0, 0.531], ["N", 0.1667, 0.3333, 0.531], ["N", 0.3333, 0.6667, 0.531], ["N", 0.3333, 0.1667, 0.531], ["N", 0.5, 0.5, 0.531], ["N", 0.6667, 0.8333, 0.531], ["N", 0.5, 0.0, 0.531], ["N", 0.6667, 0.3333, 0.531], ["N", 0.8333, 0.6667, 0.531], ["N", 0.8333, 0.1667, 0.531], ["Ga", 0.0, 0.5, 0.4891], ["Ga", 0.1667, 0.8333, 0.4891], ["Ga", 0.0, 0.0, 0.4891], ["Ga", 0.1667, 0.3333, 0.4891], ["Ga", 0.3333, 0.6667, 0.4891], ["Ga", 0.3333, 0.1667, 0.4891], ["Ga", 0.5, 0.5, 0.4891], ["Ga", 0.6667, 0.8333, 0.4891], ["Ga", 0.5, 0.0, 0.4891], ["Ga", 0.6667, 0.3333, 0.4891], ["Ga", 0.8333, 0.6667, 0.4891], ["Ga", 0.8333, 0.1667, 0.4891], ["N", 0.1667, 0.6667, 0.4754], ["N", 0.3333, 1.0, 0.4754], ["N", 0.1667, 0.1667, 0.4754], ["N", 0.3333, 0.5, 0.4754], ["N", 0.5, 0.8333, 0.4754], ["N", 0.5, 0.3333, 0.4754], ["N", 0.6667, 0.6667, 0.4754], ["N", 0.8333, 1.0, 0.4754], ["N", 0.6667, 0.1667, 0.4754], ["N", 0.8333, 0.5, 0.4754], ["N", 0.0, 0.8333, 0.4754], ["N", 1.0, 0.3333, 0.4754], ["Ga", 0.1667, 0.6667, 0.4335], ["Ga", 0.3333, 1.0, 0.4335], ["Ga", 0.1667, 0.1667, 0.4335], ["Ga", 0.3333, 0.5, 0.4335], ["Ga", 0.5, 0.8333, 0.4335], ["Ga", 0.5, 0.3333, 0.4335], ["Ga", 0.6667, 0.6667, 0.4335], ["Ga", 0.8333, 1.0, 0.4335], ["Ga", 0.6667, 0.1667, 0.4335], ["Ga", 0.8333, 0.5, 0.4335], ["Ga", 0.0, 0.8333, 0.4335], ["Ga", 1.0, 0.3333, 0.4335], ["N", 0.0, 0.5, 0.4198], ["N", 0.1667, 0.8333, 0.4198], ["N", 0.0, 0.0, 0.4198], ["N", 0.1667, 0.3333, 0.4198], ["N", 0.3333, 0.6667, 0.4198], ["N", 0.3333, 0.1667, 0.4198], ["N", 0.5, 0.5, 0.4198], ["N", 0.6667, 0.8333, 0.4198], ["N", 0.5, 0.0, 0.4198], ["N", 0.6667, 0.3333, 0.4198], ["N", 0.8333, 0.6667, 0.4198], ["N", 0.8333, 0.1667, 0.4198], ["Ga", 0.0, 0.5, 0.378], ["Ga", 0.1667, 0.8333, 0.378], ["Ga", 0.0, 0.0, 0.378], ["Ga", 0.1667, 0.3333, 0.378], ["Ga", 0.3333, 0.6667, 0.378], ["Ga", 0.3333, 0.1667, 0.378], ["Ga", 0.5, 0.5, 0.378], ["Ga", 0.6667, 0.8333, 0.378], ["Ga", 0.5, 0.0, 0.378], ["Ga", 0.6667, 0.3333, 0.378], ["Ga", 0.8333, 0.6667, 0.378], ["Ga", 0.8333, 0.1667, 0.378], ["N", 0.1667, 0.6667, 0.3643], ["N", 0.3333, 1.0, 0.3643], ["N", 0.1667, 0.1667, 0.3643], ["N", 0.3333, 0.5, 0.3643], ["N", 0.5, 0.8333, 0.3643], ["N", 0.5, 0.3333, 0.3643], ["N", 0.6667, 0.6667, 0.3643], ["N", 0.8333, 1.0, 0.3643], ["N", 0.6667, 0.1667, 0.3643], ["N", 0.8333, 0.5, 0.3643], ["N", 0.0, 0.8333, 0.3643], ["N", 1.0, 0.3333, 0.3643], ["H", 0.3333, 1.0, 0.3425], ["H", 0.1667, 0.1667, 0.3425], ["H", 0.3333, 0.5, 0.3425], ["H", 0.5, 0.8333, 0.3425], ["H", 0.6667, 0.6667, 0.3425], ["H", 0.6667, 0.1667, 0.3425], ["H", 0.8333, 0.5, 0.3425], ["H", 0.0, 0.8333, 0.3425], ["H", 1.0, 0.3333, 0.3425], ["Ga", 0.0029, 0.5013, 0.9995], ["Ga", 0.1667, 0.837, 0.9995], ["Ga", 0.0012, 0.0019, 0.9996], ["Ga", 0.1699, 0.337, 0.0007], ["Ga", 0.3363, 0.6717, 0.0024], ["Ga", 0.3323, 0.1686, 0.9999], ["Ga", 0.5018, 0.5023, 0.0009], ["Ga", 0.6772, 0.8369, 0.0007], ["Ga", 0.5042, 0.0088, 0.9971], ["Ga", 0.6661, 0.3338, 0.0], ["Ga", 0.8368, 0.666, 0.9999], ["Ga", 0.8365, 0.1706, 0.9982], ["N", 0.1687, 0.6696, 0.014], ["N", 0.336, 0.0032, 0.0131], ["N", 0.1666, 0.1684, 0.0135], ["N", 0.3368, 0.5044, 0.0141], ["N", 0.5075, 0.8397, 0.0124], ["N", 0.4988, 0.3348, 0.014], ["N", 0.6703, 0.6677, 0.0138], ["N", 0.8377, 0.0051, 0.0136], ["N", 0.6701, 0.17, 0.0132], ["N", 0.8354, 0.4999, 0.0132], ["N", 0.9989, 0.8347, 0.0138], ["N", 0.0034, 0.3362, 0.0139], ["Ga", 0.1662, 0.6669, 0.0555], ["Ga", 0.3341, 0.0003, 0.0549], ["Ga", 0.1665, 0.1666, 0.0554], ["Ga", 0.3336, 0.5002, 0.0559], ["Ga", 0.5018, 0.8356, 0.055], ["Ga", 0.4997, 0.3331, 0.0555], ["Ga", 0.6674, 0.6669, 0.0556], ["Ga", 0.8345, 0.0016, 0.0553], ["Ga", 0.6672, 0.1668, 0.0548], ["Ga", 0.8337, 0.4998, 0.0552], ["Ga", 0.9998, 0.8336, 0.0553], ["Ga", 1.0, 0.3335, 0.0552], ["N", 0.0, 0.5, 0.0692], ["N", 0.1667, 0.8333, 0.0692], ["N", 0.0, 0.0, 0.0692], ["N", 0.1667, 0.3333, 0.0692], ["N", 0.3333, 0.6667, 0.0692], ["N", 0.3333, 0.1667, 0.0692], ["N", 0.5, 0.5, 0.0692], ["N", 0.6667, 0.8333, 0.0692], ["N", 0.5, 0.0, 0.0692], ["N", 0.6667, 0.3333, 0.0692], ["N", 0.8333, 0.6667, 0.0692], ["N", 0.8333, 0.1667, 0.0692], ["Ga", 0.0, 0.5, 0.1111], ["Ga", 0.1667, 0.8333, 0.1111], ["Ga", 0.0, 0.0, 0.1111], ["Ga", 0.1667, 0.3333, 0.1111], ["Ga", 0.3333, 0.6667, 0.1111], ["Ga", 0.3333, 0.1667, 0.1111], ["Ga", 0.5, 0.5, 0.1111], ["Ga", 0.6667, 0.8333, 0.1111], ["Ga", 0.5, 0.0, 0.1111], ["Ga", 0.6667, 0.3333, 0.1111], ["Ga", 0.8333, 0.6667, 0.1111], ["Ga", 0.8333, 0.1667, 0.1111], ["N", 0.1667, 0.6667, 0.1248], ["N", 0.3333, 1.0, 0.1248], ["N", 0.1667, 0.1667, 0.1248], ["N", 0.3333, 0.5, 0.1248], ["N", 0.5, 0.8333, 0.1248], ["N", 0.5, 0.3333, 0.1248], ["N", 0.6667, 0.6667, 0.1248], ["N", 0.8333, 1.0, 0.1248], ["N", 0.6667, 0.1667, 0.1248], ["N", 0.8333, 0.5, 0.1248], ["N", 0.0, 0.8333, 0.1248], ["N", 1.0, 0.3333, 0.1248], ["Ga", 0.1667, 0.6667, 0.1667], ["Ga", 0.3333, 1.0, 0.1667], ["Ga", 0.1667, 0.1667, 0.1667], ["Ga", 0.3333, 0.5, 0.1667], ["Ga", 0.5, 0.8333, 0.1667], ["Ga", 0.5, 0.3333, 0.1667], ["Ga", 0.6667, 0.6667, 0.1667], ["Ga", 0.8333, 1.0, 0.1667], ["Ga", 0.6667, 0.1667, 0.1667], ["Ga", 0.8333, 0.5, 0.1667], ["Ga", 0.0, 0.8333, 0.1667], ["Ga", 1.0, 0.3333, 0.1667], ["N", 0.0, 0.5, 0.1804], ["N", 0.1667, 0.8333, 0.1804], ["N", 0.0, 0.0, 0.1804], ["N", 0.1667, 0.3333, 0.1804], ["N", 0.3333, 0.6667, 0.1804], ["N", 0.3333, 0.1667, 0.1804], ["N", 0.5, 0.5, 0.1804], ["N", 0.6667, 0.8333, 0.1804], ["N", 0.5, 0.0, 0.1804], ["N", 0.6667, 0.3333, 0.1804], ["N", 0.8333, 0.6667, 0.1804], ["N", 0.8333, 0.1667, 0.1804], ["Ga", 0.0, 0.5, 0.2222], ["Ga", 0.1667, 0.8333, 0.2222], ["Ga", 0.0, 0.0, 0.2222], ["Ga", 0.1667, 0.3333, 0.2222], ["Ga", 0.3333, 0.6667, 0.2222], ["Ga", 0.3333, 0.1667, 0.2222], ["Ga", 0.5, 0.5, 0.2222], ["Ga", 0.6667, 0.8333, 0.2222], ["Ga", 0.5, 0.0, 0.2222], ["Ga", 0.6667, 0.3333, 0.2222], ["Ga", 0.8333, 0.6667, 0.2222], ["Ga", 0.8333, 0.1667, 0.2222], ["N", 0.1667, 0.6667, 0.2359], ["N", 0.3333, 1.0, 0.2359], ["N", 0.1667, 0.1667, 0.2359], ["N", 0.3333, 0.5, 0.2359], ["N", 0.5, 0.8333, 0.2359], ["N", 0.5, 0.3333, 0.2359], ["N", 0.6667, 0.6667, 0.2359], ["N", 0.8333, 1.0, 0.2359], ["N", 0.6667, 0.1667, 0.2359], ["N", 0.8333, 0.5, 0.2359], ["N", 0.0, 0.8333, 0.2359], ["N", 1.0, 0.3333, 0.2359], ["H", 0.3333, 1.0, 0.2577], ["H", 0.1667, 0.1667, 0.2577], ["H", 0.3333, 0.5, 0.2577], ["H", 0.5, 0.8333, 0.2577], ["H", 0.6667, 0.6667, 0.2577], ["H", 0.6667, 0.1667, 0.2577], ["H", 0.8333, 0.5, 0.2577], ["H", 0.0, 0.8333, 0.2577], ["H", 1.0, 0.3333, 0.2577], ["Sc", 0.4482, 0.8279, 0.6668], ["Zr", 0.27, 0.6344, 0.7614], ["Zr", 0.4196, 0.2675, 0.8719], ["O", 0.3154, 0.2702, 0.8004], ["Sc", 0.8592, 0.8161, 0.9364], ["O", 0.6399, 0.8163, 0.6426], ["Zr", 0.8298, 0.0925, 0.7873], ["Sc", 0.3193, 0.7149, 0.8825], ["Sc", 0.6207, 0.6356, 0.6647], ["O", 0.9139, 0.0964, 0.702], ["O", 0.9997, 0.9905, 0.9597], ["O", 0.9068, 0.2564, 0.7558], ["O", 0.9695, 0.9878, 0.6416], ["O", 0.4137, 0.9788, 0.6922], ["O", 0.4813, 0.6692, 0.7454], ["N", 0.3126, 0.1102, 0.9035], ["Zr", 0.19, 0.5229, 0.6653], ["O", 0.8129, 0.8104, 0.6874], ["O", 0.6214, 0.9007, 0.696], ["O", 0.5677, 0.3329, 0.9081], ["O", 0.3184, 0.1658, 0.9601], ["O", 0.8194, 0.6735, 0.6392], ["O", 0.3463, 0.1711, 0.6396], ["O", 0.1475, 0.8399, 0.6381], ["Zr", 0.8529, 0.6594, 0.7155], ["O", 0.588, 0.4859, 0.8554], ["Sc", 0.5456, 0.6066, 0.8809], ["O", 0.2168, 0.4627, 0.7366], ["Zr", 0.1936, 0.9197, 0.8813], ["O", 0.4706, 0.9106, 0.853], ["O", 0.0233, 0.5034, 0.9602], ["O", 0.512, 0.4761, 0.6373], ["O", 0.0839, 0.2238, 0.9106], ["Zr", 0.5003, 0.1495, 0.6637], ["Sc", 0.8361, 0.3568, 0.6667], ["O", 0.6276, 0.3636, 0.7966], ["Sc", 0.5766, 0.0353, 0.726], ["O", 0.09, 0.8475, 0.8008], ["Zr", 0.8112, 0.9964, 0.6679], ["O", 0.3502, 0.6862, 0.9613], ["O", 0.4927, 0.7395, 0.9081], ["Sc", 0.9554, 0.6872, 0.7773], ["N", 0.9104, 0.5309, 0.8085], ["Sc", 0.235, 0.8249, 0.7145], ["O", 0.3211, 0.6755, 0.6375], ["O", 0.2576, 0.0586, 0.7669], ["O", 0.7991, 0.4929, 0.6895], ["Sc", 0.6313, 0.3578, 0.7171], ["O", 0.5008, 0.5111, 0.9607], ["O", 0.8321, 0.7725, 0.7491], ["Sc", 0.7083, 0.4333, 0.8332], ["Sc", 0.0186, 0.3349, 0.94], ["Sc", 0.2778, 0.8963, 0.7795], ["N", 0.0171, 0.1297, 0.804], ["Sc", 0.1707, 0.6828, 0.9407], ["O", 0.6343, 0.3347, 0.9613], ["Zr", 0.0389, 0.2814, 0.7211], ["O", 0.3161, 0.7542, 0.8017], ["O", 0.8264, 0.1542, 0.643], ["N", 0.4048, 0.5425, 0.6799], ["N", 0.1933, 0.532, 0.9108], ["O", 0.706, 0.9707, 0.7517], ["Sc", 0.1592, 0.0524, 0.8073], ["O", 0.0128, 0.3917, 0.6915], ["Zr", 0.4016, 0.479, 0.7218], ["Zr", 0.9887, 0.8258, 0.658], ["O", 0.5809, 0.2406, 0.8524], ["Zr", 0.5799, 0.0855, 0.8289], ["O", 0.1886, 0.3544, 0.961], ["Zr", 0.6805, 0.8038, 0.7302], ["O", 0.6676, 0.2085, 0.6931], ["O", 0.3967, 0.8863, 0.745], ["O", 0.093, 0.4152, 0.8476], ["Zr", 0.1762, 0.3294, 0.8158], ["O", 0.8126, 0.5125, 0.747], ["N", 0.5107, 0.0129, 0.9563], ["O", 0.7691, 0.2164, 0.8075], ["O", 0.2208, 0.2905, 0.7011], ["O", 0.711, 0.6643, 0.9098], ["N", 0.1844, 0.4913, 0.794], ["O", 0.2531, 0.0521, 0.8478], ["O", 0.4142, 0.6339, 0.8542], ["Zr", 0.6401, 0.4909, 0.9367], ["O", 0.1892, 0.3567, 0.6401], ["Zr", 0.1068, 0.5803, 0.8242], ["O", 0.6332, 0.5907, 0.7102], ["Sc", 0.7959, 0.3597, 0.7752], ["O", 0.2665, 0.6956, 0.6911], ["O", 0.0459, 0.7929, 0.6977], ["Zr", 0.1546, 0.1056, 0.9301], ["O", 0.6673, 0.2993, 0.6393], ["O", 0.6069, 0.2132, 0.7485], ["O", 0.6938, 0.841, 0.96], ["O", 0.6592, 0.9479, 0.8124], ["O", 0.4722, 0.3627, 0.7424], ["Sc", 0.4726, 0.1618, 0.9368], ["Sc", 0.3403, 0.5163, 0.9369], ["O", 0.0348, 0.9122, 0.9069], ["Zr", 0.3372, 0.3337, 0.6632], ["O", 0.4935, 0.9883, 0.6388], ["Sc", 0.1871, 0.382, 0.8822], ["O", 0.272, 0.3085, 0.8543], ["O", 0.4753, 0.2957, 0.6872], ["O", 0.0112, 0.4899, 0.6408], ["O", 0.1668, 0.7253, 0.8577], ["O", 0.4502, 0.065, 0.7994], ["N", 0.1292, 0.7075, 0.7537], ["O", 0.8168, 0.6497, 0.9598], ["Sc", 0.4785, 0.7818, 0.8248], ["O", 0.1457, 0.8182, 0.9614], ["Zr", 0.4438, 0.2347, 0.775], ["Zr", 0.5316, 0.8524, 0.944], ["O", 0.398, 0.441, 0.9021], ["O", 0.8644, 0.1897, 0.9599], ["O", 0.2797, 0.8336, 0.9085]]}, "definitions": "The barrier for holes is the channel's valence edge less the insulator's, and that for electrons is the insulator's conduction edge less the channel's. By our own rule, the glass's valence edge passes over one filled level for every 20 anions, which in oxides usually puts it 0.2 to 0.7 eV under the highest, and with nitrogen can put it further. Its conduction edge passes over up to as many empty levels that are spread over fewer than ten atoms.", "run_times": ["r²SCAN and HSE06 on the channel's crystal (4 atoms): 11 s on 16 vCPUs (Intel Xeon).", "melt, quench and vibrations of the glass with PET-MAD, 6 runs (101 atoms): 1,483 to 1,825 s each on 4 vCPUs (AMD EPYC, Intel Xeon).", "r²SCAN relaxation of the glass in the DFT code, 6 runs (101 atoms): 149 to 513 s each on 16 vCPUs (AMD EPYC, Intel Xeon).", "levels of the glass in the DFT code, once with HSE06 and twice with dielectric-dependent PBE0, 6 runs (101 atoms): 210 to 530 s each on 16 vCPUs (AMD EPYC, Intel Xeon).", "melt and quench of the insulator on the channel with PET-MAD, 10 runs (283 atoms): 1,057 to 1,893 s each on 16 vCPUs (AMD EPYC, Intel Xeon).", "r²SCAN relaxation of the stack in the DFT code, 10 runs (373 atoms): 391 to 630 s each on 16 vCPUs (AMD EPYC, Intel Xeon)."]}